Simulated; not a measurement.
{"material": "amorphous Ga₀.₆Lu₀.₄O₁.₅ on 4H-SiC", "family": "amorphous insulators on GaN and silicon carbide", "design": {"channel": "4H-SiC", "host": "Ga", "guest": "Lu", "share": 0.4, "nitrogen": 0}, "what": "one periodic stack of amorphous Ga₀.₆Lu₀.₄O₁.₅ and 4H-SiC(0001), with two interfaces", "formula": "Ga25Lu17C120H24O75Si120", "method": "Quenched from the melt with the learned potential PET-MAD, and partly relaxed in r²SCAN with the channel's inner planes held. The barriers use this stack's line-up, HSE06 edges for the channel, and dielectric-dependent PBE0 edges for the vibrating glass. The channel is two mirrored halves, whose backs are capped with hydrogen and face each other across a gap.", "check_against_measurements": {"summary": "Barriers for holes were compared with 18 photoemission values from three groups, mostly of simple oxides on GaN. A change of insulator within one group's values was 0.63 eV off, against 1.03 eV for predicting no change, but among the metal oxides alone it was hardly better than predicting no change. Barriers for electrons failed the same check (1.6 eV off, no better than no change), and oxynitrides, the interface's own dipole and the other properties are unchecked.", "properties": {"barrier for holes": {"bar": "missed, with an error in a change of 0.63 eV, where 0.5 was allowed and predicting no change gives 1.03", "least_change_taken_as_resolved": "0.65 eV"}}, "failed": {"barrier for electrons": "an error in a change of 1.63 eV, against a bar of 0.50 and 1.60 for predicting no change"}}, "known_limit": "Against 12 measured cases on GaN and SiC, ten of this method's conduction edges were within about 0.8 eV, as often high as low. MgO's was about 3 eV too low, and that of an oxide of Al and Ti 1.5 eV too high. So a change in the barrier for electrons between insulators was no better than predicting none.", "caveats": ["By our own rule, a cell is partly crystallised if its cations' strongest Bragg peak is over half a perfect crystal's. Glassy ones have 0.15 to 0.4 of it, and some lie between.", "The hybrid's gaps of these glasses can miss those of real films by about 2 eV either way. Silica's is 9.9 eV against a measured 8.9 (Afanas'ev and Stesmans, 2000), and MgO's barriers on GaN are 2.3 eV for holes and 0.1 for electrons, against a measured 1.2 and 2.8 (Supardan and colleagues, 2019)."], "quench_ps": 13.8, "partly_crystallised": false, "strongest_bragg_peak_of_the_cations": 0.351, "barriers_ev": {"electrons": -0.175, "holes": 2.135}, "r2scan_gap_at_one_k_point_ev": 2.231, "largest_force_left_ev_angstrom": 0.106, "structure_from_learned_potential": {"lattice_angstrom": [[9.228, 5.328, 0.0], [-9.228, 5.328, 0.0], [0.0, 0.0, 45.659]], "sites_fractional": [["Si", 0.0001, 0.504, 0.6], ["Si", 0.1609, 0.8353, 0.6027], ["Si", 0.9996, 0.0041, 0.5994], ["Si", 0.1677, 0.338, 0.5999], ["Si", 0.3372, 0.6738, 0.6002], ["Si", 0.3317, 0.168, 0.6013], ["Si", 0.4951, 0.5014, 0.5992], ["Si", 0.667, 0.8319, 0.5999], ["Si", 0.5015, 0.0001, 0.6023], ["Si", 0.6618, 0.3402, 0.5997], ["Si", 0.8318, 0.6681, 0.6003], ["Si", 0.8359, 0.167, 0.5997], ["C", 0.1666, 0.6716, 0.5877], ["C", 0.3314, 0.9991, 0.5884], ["C", 0.1671, 0.1706, 0.5863], ["C", 0.331, 0.504, 0.5861], ["C", 0.5022, 0.8365, 0.586], ["C", 0.4953, 0.3336, 0.586], ["C", 0.6662, 0.6654, 0.5859], ["C", 0.8327, 0.0009, 0.5859], ["C", 0.6675, 0.1714, 0.5882], ["C", 0.8333, 0.5026, 0.5863], ["C", 0.998, 0.8351, 0.587], ["C", 0.0002, 0.3367, 0.5863], ["Si", 0.1669, 0.6682, 0.5456], ["Si", 0.3326, 0.9991, 0.5461], ["Si", 0.1671, 0.1676, 0.5451], ["Si", 0.3328, 0.5007, 0.5449], ["Si", 0.5003, 0.8339, 0.5452], ["Si", 0.4988, 0.3329, 0.545], ["Si", 0.6668, 0.6664, 0.5449], ["Si", 0.8331, 0.0001, 0.5449], ["Si", 0.6666, 0.1673, 0.5458], ["Si", 0.8333, 0.5004, 0.545], ["Si", 0.9998, 0.8335, 0.5453], ["Si", 0.0, 0.3339, 0.545], ["C", 0.1667, 0.5, 0.5314], ["C", 0.3333, 0.8333, 0.5314], ["C", 0.1667, 1.0, 0.5314], ["C", 0.3333, 0.3333, 0.5314], ["C", 0.5, 0.6667, 0.5314], ["C", 0.5, 0.1667, 0.5314], ["C", 0.6667, 0.5, 0.5314], ["C", 0.8333, 0.8333, 0.5314], ["C", 0.6667, 1.0, 0.5314], ["C", 0.8333, 0.3333, 0.5314], ["C", 0.0, 0.6667, 0.5314], ["C", 0.0, 0.1667, 0.5314], ["Si", 0.1667, 0.5, 0.4899], ["Si", 0.3333, 0.8333, 0.4899], ["Si", 0.1667, 1.0, 0.4899], ["Si", 0.3333, 0.3333, 0.4899], ["Si", 0.5, 0.6667, 0.4899], ["Si", 0.5, 0.1667, 0.4899], ["Si", 0.6667, 0.5, 0.4899], ["Si", 0.8333, 0.8333, 0.4899], ["Si", 0.6667, 1.0, 0.4899], ["Si", 0.8333, 0.3333, 0.4899], ["Si", 0.0, 0.6667, 0.4899], ["Si", 0.0, 0.1667, 0.4899], ["C", 0.1667, 0.6667, 0.4761], ["C", 0.3333, 0.0, 0.4761], ["C", 0.1667, 0.1667, 0.4761], ["C", 0.3333, 0.5, 0.4761], ["C", 0.5, 0.8333, 0.4761], ["C", 0.5, 0.3333, 0.4761], ["C", 0.6667, 0.6667, 0.4761], ["C", 0.8333, 0.0, 0.4761], ["C", 0.6667, 0.1667, 0.4761], ["C", 0.8333, 0.5, 0.4761], ["C", 0.0, 0.8333, 0.4761], ["C", 0.0, 0.3333, 0.4761], ["Si", 0.1667, 0.6667, 0.4347], ["Si", 0.3333, 0.0, 0.4347], ["Si", 0.1667, 0.1667, 0.4347], ["Si", 0.3333, 0.5, 0.4347], ["Si", 0.5, 0.8333, 0.4347], ["Si", 0.5, 0.3333, 0.4347], ["Si", 0.6667, 0.6667, 0.4347], ["Si", 0.8333, 0.0, 0.4347], ["Si", 0.6667, 0.1667, 0.4347], ["Si", 0.8333, 0.5, 0.4347], ["Si", 0.0, 0.8333, 0.4347], ["Si", 0.0, 0.3333, 0.4347], ["C", 1.0, 0.5, 0.4211], ["C", 0.1667, 0.8333, 0.4211], ["C", 0.0, 0.0, 0.4211], ["C", 0.1667, 0.3333, 0.4211], ["C", 0.3333, 0.6667, 0.4211], ["C", 0.3333, 0.1667, 0.4211], ["C", 0.5, 0.5, 0.4211], ["C", 0.6667, 0.8333, 0.4211], ["C", 0.5, 1.0, 0.4211], ["C", 0.6667, 0.3333, 0.4211], ["C", 0.8333, 0.6667, 0.4211], ["C", 0.8333, 0.1667, 0.4211], ["Si", 1.0, 0.5, 0.3796], ["Si", 0.1667, 0.8333, 0.3796], ["Si", 0.0, 0.0, 0.3796], ["Si", 0.1667, 0.3333, 0.3796], ["Si", 0.3333, 0.6667, 0.3796], ["Si", 0.3333, 0.1667, 0.3796], ["Si", 0.5, 0.5, 0.3796], ["Si", 0.6667, 0.8333, 0.3796], ["Si", 0.5, 1.0, 0.3796], ["Si", 0.6667, 0.3333, 0.3796], ["Si", 0.8333, 0.6667, 0.3796], ["Si", 0.8333, 0.1667, 0.3796], ["C", 0.1667, 0.6667, 0.3658], ["C", 0.3333, 0.0, 0.3658], ["C", 0.1667, 0.1667, 0.3658], ["C", 0.3333, 0.5, 0.3658], ["C", 0.5, 0.8333, 0.3658], ["C", 0.5, 0.3333, 0.3658], ["C", 0.6667, 0.6667, 0.3658], ["C", 0.8333, 0.0, 0.3658], ["C", 0.6667, 0.1667, 0.3658], ["C", 0.8333, 0.5, 0.3658], ["C", 0.0, 0.8333, 0.3658], ["C", 0.0, 0.3333, 0.3658], ["H", 0.1667, 0.6667, 0.3424], ["H", 0.3333, 0.0, 0.3424], ["H", 0.1667, 0.1667, 0.3424], ["H", 0.3333, 0.5, 0.3424], ["H", 0.5, 0.8333, 0.3424], ["H", 0.5, 0.3333, 0.3424], ["H", 0.6667, 0.6667, 0.3424], ["H", 0.8333, 0.0, 0.3424], ["H", 0.6667, 0.1667, 0.3424], ["H", 0.8333, 0.5, 0.3424], ["H", 0.0, 0.8333, 0.3424], ["H", 0.0, 0.3333, 0.3424], ["Si", 0.9987, 0.502, 0.0018], ["Si", 0.1633, 0.8358, 0.9978], ["Si", 0.0009, 0.0016, 0.9995], ["Si", 0.1663, 0.3315, 0.001], ["Si", 0.3303, 0.6662, 0.0022], ["Si", 0.3346, 0.1664, 0.9995], ["Si", 0.5003, 0.5019, 0.0031], ["Si", 0.6667, 0.8361, 0.0024], ["Si", 0.4966, 0.0003, 0.9982], ["Si", 0.669, 0.3366, 0.9994], ["Si", 0.8322, 0.6711, 0.9991], ["Si", 0.8347, 0.168, 0.9983], ["C", 0.1658, 0.6701, 0.0136], ["C", 0.3315, 0.9998, 0.0129], ["C", 0.169, 0.1674, 0.0136], ["C", 0.3321, 0.5, 0.0148], ["C", 0.4971, 0.8347, 0.014], ["C", 0.5008, 0.334, 0.0135], ["C", 0.6657, 0.6682, 0.0148], ["C", 0.8343, 0.0029, 0.0137], ["C", 0.6662, 0.1675, 0.0121], ["C", 0.8321, 0.5025, 0.0135], ["C", 0.9995, 0.8346, 0.0135], ["C", 0.9997, 0.3337, 0.0139], ["Si", 0.1666, 0.668, 0.0553], ["Si", 0.3327, 0.9997, 0.0546], ["Si", 0.167, 0.1663, 0.0551], ["Si", 0.3329, 0.4999, 0.056], ["Si", 0.4993, 0.834, 0.0554], ["Si", 0.5002, 0.3329, 0.0554], ["Si", 0.6671, 0.6671, 0.0558], ["Si", 0.8339, 0.0009, 0.0551], ["Si", 0.6666, 0.1667, 0.0544], ["Si", 0.8329, 0.5004, 0.0551], ["Si", 0.0002, 0.8336, 0.0548], ["Si", 0.9994, 0.3327, 0.0552], ["C", 0.1667, 0.5, 0.0688], ["C", 0.3333, 0.8333, 0.0688], ["C", 0.1667, 1.0, 0.0688], ["C", 0.3333, 0.3333, 0.0688], ["C", 0.5, 0.6667, 0.0688], ["C", 0.5, 0.1667, 0.0688], ["C", 0.6667, 0.5, 0.0688], ["C", 0.8333, 0.8333, 0.0688], ["C", 0.6667, 1.0, 0.0688], ["C", 0.8333, 0.3333, 0.0688], ["C", 0.0, 0.6667, 0.0688], ["C", 0.0, 0.1667, 0.0688], ["Si", 0.1667, 0.5, 0.1103], ["Si", 0.3333, 0.8333, 0.1103], ["Si", 0.1667, 1.0, 0.1103], ["Si", 0.3333, 0.3333, 0.1103], ["Si", 0.5, 0.6667, 0.1103], ["Si", 0.5, 0.1667, 0.1103], ["Si", 0.6667, 0.5, 0.1103], ["Si", 0.8333, 0.8333, 0.1103], ["Si", 0.6667, 1.0, 0.1103], ["Si", 0.8333, 0.3333, 0.1103], ["Si", 0.0, 0.6667, 0.1103], ["Si", 0.0, 0.1667, 0.1103], ["C", 0.1667, 0.6667, 0.1241], ["C", 0.3333, 0.0, 0.1241], ["C", 0.1667, 0.1667, 0.1241], ["C", 0.3333, 0.5, 0.1241], ["C", 0.5, 0.8333, 0.1241], ["C", 0.5, 0.3333, 0.1241], ["C", 0.6667, 0.6667, 0.1241], ["C", 0.8333, 0.0, 0.1241], ["C", 0.6667, 0.1667, 0.1241], ["C", 0.8333, 0.5, 0.1241], ["C", 0.0, 0.8333, 0.1241], ["C", 0.0, 0.3333, 0.1241], ["Si", 0.1667, 0.6667, 0.1654], ["Si", 0.3333, 0.0, 0.1654], ["Si", 0.1667, 0.1667, 0.1654], ["Si", 0.3333, 0.5, 0.1654], ["Si", 0.5, 0.8333, 0.1654], ["Si", 0.5, 0.3333, 0.1654], ["Si", 0.6667, 0.6667, 0.1654], ["Si", 0.8333, 0.0, 0.1654], ["Si", 0.6667, 0.1667, 0.1654], ["Si", 0.8333, 0.5, 0.1654], ["Si", 0.0, 0.8333, 0.1654], ["Si", 0.0, 0.3333, 0.1654], ["C", 1.0, 0.5, 0.1791], ["C", 0.1667, 0.8333, 0.1791], ["C", 0.0, 0.0, 0.1791], ["C", 0.1667, 0.3333, 0.1791], ["C", 0.3333, 0.6667, 0.1791], ["C", 0.3333, 0.1667, 0.1791], ["C", 0.5, 0.5, 0.1791], ["C", 0.6667, 0.8333, 0.1791], ["C", 0.5, 1.0, 0.1791], ["C", 0.6667, 0.3333, 0.1791], ["C", 0.8333, 0.6667, 0.1791], ["C", 0.8333, 0.1667, 0.1791], ["Si", 1.0, 0.5, 0.2206], ["Si", 0.1667, 0.8333, 0.2206], ["Si", 0.0, 0.0, 0.2206], ["Si", 0.1667, 0.3333, 0.2206], ["Si", 0.3333, 0.6667, 0.2206], ["Si", 0.3333, 0.1667, 0.2206], ["Si", 0.5, 0.5, 0.2206], ["Si", 0.6667, 0.8333, 0.2206], ["Si", 0.5, 1.0, 0.2206], ["Si", 0.6667, 0.3333, 0.2206], ["Si", 0.8333, 0.6667, 0.2206], ["Si", 0.8333, 0.1667, 0.2206], ["C", 0.1667, 0.6667, 0.2344], ["C", 0.3333, 0.0, 0.2344], ["C", 0.1667, 0.1667, 0.2344], ["C", 0.3333, 0.5, 0.2344], ["C", 0.5, 0.8333, 0.2344], ["C", 0.5, 0.3333, 0.2344], ["C", 0.6667, 0.6667, 0.2344], ["C", 0.8333, 0.0, 0.2344], ["C", 0.6667, 0.1667, 0.2344], ["C", 0.8333, 0.5, 0.2344], ["C", 0.0, 0.8333, 0.2344], ["C", 0.0, 0.3333, 0.2344], ["H", 0.1667, 0.6667, 0.2578], ["H", 0.3333, 0.0, 0.2578], ["H", 0.1667, 0.1667, 0.2578], ["H", 0.3333, 0.5, 0.2578], ["H", 0.5, 0.8333, 0.2578], ["H", 0.5, 0.3333, 0.2578], ["H", 0.6667, 0.6667, 0.2578], ["H", 0.8333, 0.0, 0.2578], ["H", 0.6667, 0.1667, 0.2578], ["H", 0.8333, 0.5, 0.2578], ["H", 0.0, 0.8333, 0.2578], ["H", 0.0, 0.3333, 0.2578], ["Lu", 0.3689, 0.5918, 0.7419], ["O", 0.0415, 0.1831, 0.8709], ["O", 0.6684, 0.3498, 0.9626], ["O", 0.4872, 0.5015, 0.6344], ["Ga", 0.6345, 0.8055, 0.7803], ["Ga", 0.1521, 0.424, 0.7876], ["O", 0.6796, 0.9235, 0.8648], ["O", 0.4892, 0.9951, 0.9623], ["Lu", 0.4157, 0.1775, 0.8235], ["O", 0.162, 0.3452, 0.6364], ["O", 0.921, 0.9454, 0.8151], ["O", 0.754, 0.2864, 0.7411], ["O", 0.5237, 0.9978, 0.7281], ["O", 0.1672, 0.4738, 0.8278], ["Ga", 0.345, 0.8661, 0.8662], ["O", 0.0563, 0.3983, 0.9168], ["O", 0.9115, 0.6151, 0.7437], ["O", 0.6961, 0.4061, 0.7987], ["O", 0.0101, 0.018, 0.6352], ["Ga", 0.5049, 0.6663, 0.9503], ["O", 0.0053, 0.5054, 0.9659], ["O", 0.1616, 0.8426, 0.9619], ["O", 0.7287, 0.9706, 0.6913], ["O", 0.4963, 0.1312, 0.781], ["O", 0.7451, 0.1989, 0.908], ["O", 0.6314, 0.6844, 0.8094], ["O", 0.0178, 0.2433, 0.7999], ["Ga", 0.1805, 0.0235, 0.6589], ["O", 0.6438, 0.1805, 0.6876], ["Ga", 0.5263, 0.4171, 0.8731], ["Lu", 0.9066, 0.9578, 0.7088], ["O", 0.6147, 0.3161, 0.8575], ["O", 0.3645, 0.7018, 0.7], ["O", 0.3263, 0.6462, 0.965], ["Lu", 0.0177, 0.1696, 0.9281], ["O", 0.1776, 0.8021, 0.887], ["O", 0.8549, 0.1705, 0.6359], ["Ga", 0.505, 0.3459, 0.9469], ["O", 0.4711, 0.3521, 0.9095], ["O", 0.8514, 0.2948, 0.8446], ["O", 0.4268, 0.216, 0.7318], ["O", 0.8242, 0.6794, 0.9643], ["O", 0.3896, 0.3537, 0.8434], ["Lu", 0.8036, 0.3177, 0.6593], ["Ga", 0.7564, 0.588, 0.7146], ["Ga", 0.9711, 0.6815, 0.6667], ["O", 0.0667, 0.9912, 0.7451], ["O", 0.3429, 0.6808, 0.636], ["Ga", 0.4709, 0.1186, 0.7043], ["O", 0.2431, 0.8785, 0.7431], ["O", 0.6365, 0.4942, 0.7487], ["O", 0.1484, 0.0509, 0.9134], ["O", 0.693, 0.9997, 0.7857], ["O", 0.4531, 0.0127, 0.8402], ["O", 0.4545, 0.7758, 0.7682], ["Ga", 0.0178, 0.1837, 0.6572], ["O", 0.0095, 0.0121, 0.9644], ["Lu", 0.9305, 0.8367, 0.931], ["Lu", 0.184, 0.5311, 0.6644], ["Ga", 0.1568, 0.4916, 0.9485], ["O", 0.6705, 0.8218, 0.6348], ["Lu", 0.9564, 0.4488, 0.7236], ["O", 0.0245, 0.779, 0.7903], ["O", 0.8268, 0.6576, 0.6372], ["Lu", 0.399, 0.5457, 0.8282], ["O", 0.8737, 0.6146, 0.842], ["O", 0.466, 0.9781, 0.8992], ["O", 0.6129, 0.5774, 0.6908], ["O", 0.895, 0.1342, 0.734], ["O", 0.3557, 0.1756, 0.9631], ["Ga", 0.7837, 0.4181, 0.8346], ["Ga", 0.6413, 0.5245, 0.6549], ["O", 0.5146, 0.9944, 0.6374], ["Lu", 0.7826, 0.6274, 0.784], ["Ga", 0.0234, 0.2901, 0.8409], ["Ga", 0.9848, 0.6952, 0.876], ["O", 0.8363, 0.9664, 0.9197], ["O", 0.377, 0.7129, 0.8562], ["Ga", 0.0469, 0.8044, 0.7498], ["O", 0.8391, 0.1703, 0.9624], ["O", 0.8861, 0.5951, 0.9082], ["Ga", 0.614, 0.312, 0.7598], ["O", 0.8268, 0.4952, 0.6873], ["O", 0.7759, 0.8104, 0.7559], ["Lu", 0.778, 0.8095, 0.8475], ["O", 0.4976, 0.5023, 0.9656], ["O", 0.0017, 0.5112, 0.6366], ["O", 0.924, 0.7745, 0.6966], ["O", 0.5032, 0.7519, 0.9178], ["Ga", 0.2716, 0.0779, 0.7524], ["O", 0.3258, 0.1637, 0.6369], ["O", 0.2001, 0.0209, 0.8448], ["Lu", 0.307, 0.984, 0.9296], ["Ga", 0.529, 0.7523, 0.8796], ["Lu", 0.5445, 0.8508, 0.6642], ["Ga", 0.5244, 0.9835, 0.7686], ["Lu", 0.6545, 0.1183, 0.8664], ["O", 0.1316, 0.8348, 0.6398], ["Ga", 0.2711, 0.8128, 0.7064], ["O", 0.3016, 0.9816, 0.6868], ["O", 0.6589, 0.365, 0.6356], ["O", 0.1681, 0.3353, 0.9648], ["Lu", 0.8544, 0.4028, 0.9281], ["Lu", 0.657, 0.9983, 0.9317], ["O", 0.9955, 0.3388, 0.6847], ["Ga", 0.0938, 0.9489, 0.8107], ["O", 0.9416, 0.8487, 0.8785], ["O", 0.2395, 0.1069, 0.7905], ["O", 0.653, 0.83, 0.9667], ["O", 0.5832, 0.6153, 0.868], ["Ga", 0.0973, 0.0445, 0.8743], ["O", 0.1431, 0.5003, 0.7513], ["O", 0.3469, 0.4801, 0.7824], ["Ga", 0.7257, 0.11, 0.7171], ["O", 0.1056, 0.6546, 0.6909], ["O", 0.0963, 0.108, 0.6843], ["Lu", 0.9168, 0.0582, 0.7747]]}, "structure_after_r2scan": {"lattice_angstrom": [[9.228, 5.328, 0.0], [-9.228, 5.328, 0.0], [0.0, 0.0, 45.659]], "sites_fractional": [["Si", 0.0004, 0.5017, 0.6], ["Si", 0.1616, 0.8329, 0.6022], ["Si", 1.0, 0.0014, 0.5992], ["Si", 0.168, 0.3344, 0.5995], ["Si", 0.3377, 0.6722, 0.6], ["Si", 0.3321, 0.1657, 0.6012], ["Si", 0.4953, 0.4997, 0.5992], ["Si", 0.6675, 0.8305, 0.5996], ["Si", 0.502, 0.9992, 0.6016], ["Si", 0.662, 0.3373, 0.5995], ["Si", 0.8314, 0.6652, 0.6002], ["Si", 0.8369, 0.1637, 0.5993], ["C", 0.1667, 0.6692, 0.5876], ["C", 0.3318, 0.9976, 0.5881], ["C", 0.1676, 0.168, 0.5861], ["C", 0.3313, 0.5023, 0.5861], ["C", 0.5023, 0.8349, 0.5858], ["C", 0.4957, 0.3321, 0.586], ["C", 0.6662, 0.6638, 0.586], ["C", 0.8332, 0.9983, 0.5856], ["C", 0.6686, 0.1698, 0.5879], ["C", 0.8336, 0.5005, 0.5864], ["C", 0.9979, 0.8325, 0.587], ["C", 0.0007, 0.3348, 0.5864], ["Si", 0.1668, 0.6677, 0.5455], ["Si", 0.3326, 0.9988, 0.546], ["Si", 0.1672, 0.1672, 0.545], ["Si", 0.3329, 0.5003, 0.5449], ["Si", 0.5003, 0.8335, 0.5451], ["Si", 0.4988, 0.3326, 0.545], ["Si", 0.6668, 0.6661, 0.545], ["Si", 0.8332, 0.9996, 0.5447], ["Si", 0.667, 0.1672, 0.5456], ["Si", 0.8334, 0.5001, 0.545], ["Si", 0.9995, 0.8329, 0.5453], ["Si", 0.0001, 0.3337, 0.545], ["C", 0.1667, 0.5, 0.5314], ["C", 0.3333, 0.8333, 0.5314], ["C", 0.1667, 1.0, 0.5314], ["C", 0.3333, 0.3333, 0.5314], ["C", 0.5, 0.6667, 0.5314], ["C", 0.5, 0.1667, 0.5314], ["C", 0.6667, 0.5, 0.5314], ["C", 0.8333, 0.8333, 0.5314], ["C", 0.6667, 1.0, 0.5314], ["C", 0.8333, 0.3333, 0.5314], ["C", 0.0, 0.6667, 0.5314], ["C", 0.0, 0.1667, 0.5314], ["Si", 0.1667, 0.5, 0.4899], ["Si", 0.3333, 0.8333, 0.4899], ["Si", 0.1667, 1.0, 0.4899], ["Si", 0.3333, 0.3333, 0.4899], ["Si", 0.5, 0.6667, 0.4899], ["Si", 0.5, 0.1667, 0.4899], ["Si", 0.6667, 0.5, 0.4899], ["Si", 0.8333, 0.8333, 0.4899], ["Si", 0.6667, 1.0, 0.4899], ["Si", 0.8333, 0.3333, 0.4899], ["Si", 0.0, 0.6667, 0.4899], ["Si", 0.0, 0.1667, 0.4899], ["C", 0.1667, 0.6667, 0.4761], ["C", 0.3333, 0.0, 0.4761], ["C", 0.1667, 0.1667, 0.4761], ["C", 0.3333, 0.5, 0.4761], ["C", 0.5, 0.8333, 0.4761], ["C", 0.5, 0.3333, 0.4761], ["C", 0.6667, 0.6667, 0.4761], ["C", 0.8333, 0.0, 0.4761], ["C", 0.6667, 0.1667, 0.4761], ["C", 0.8333, 0.5, 0.4761], ["C", 0.0, 0.8333, 0.4761], ["C", 0.0, 0.3333, 0.4761], ["Si", 0.1667, 0.6667, 0.4347], ["Si", 0.3333, 0.0, 0.4347], ["Si", 0.1667, 0.1667, 0.4347], ["Si", 0.3333, 0.5, 0.4347], ["Si", 0.5, 0.8333, 0.4347], ["Si", 0.5, 0.3333, 0.4347], ["Si", 0.6667, 0.6667, 0.4347], ["Si", 0.8333, 0.0, 0.4347], ["Si", 0.6667, 0.1667, 0.4347], ["Si", 0.8333, 0.5, 0.4347], ["Si", 0.0, 0.8333, 0.4347], ["Si", 0.0, 0.3333, 0.4347], ["C", 1.0, 0.5, 0.4211], ["C", 0.1667, 0.8333, 0.4211], ["C", 0.0, 0.0, 0.4211], ["C", 0.1667, 0.3333, 0.4211], ["C", 0.3333, 0.6667, 0.4211], ["C", 0.3333, 0.1667, 0.4211], ["C", 0.5, 0.5, 0.4211], ["C", 0.6667, 0.8333, 0.4211], ["C", 0.5, 1.0, 0.4211], ["C", 0.6667, 0.3333, 0.4211], ["C", 0.8333, 0.6667, 0.4211], ["C", 0.8333, 0.1667, 0.4211], ["Si", 1.0, 0.5, 0.3796], ["Si", 0.1667, 0.8333, 0.3796], ["Si", 0.0, 0.0, 0.3796], ["Si", 0.1667, 0.3333, 0.3796], ["Si", 0.3333, 0.6667, 0.3796], ["Si", 0.3333, 0.1667, 0.3796], ["Si", 0.5, 0.5, 0.3796], ["Si", 0.6667, 0.8333, 0.3796], ["Si", 0.5, 1.0, 0.3796], ["Si", 0.6667, 0.3333, 0.3796], ["Si", 0.8333, 0.6667, 0.3796], ["Si", 0.8333, 0.1667, 0.3796], ["C", 0.1667, 0.6667, 0.3658], ["C", 0.3333, 0.0, 0.3658], ["C", 0.1667, 0.1667, 0.3658], ["C", 0.3333, 0.5, 0.3658], ["C", 0.5, 0.8333, 0.3658], ["C", 0.5, 0.3333, 0.3658], ["C", 0.6667, 0.6667, 0.3658], ["C", 0.8333, 0.0, 0.3658], ["C", 0.6667, 0.1667, 0.3658], ["C", 0.8333, 0.5, 0.3658], ["C", 0.0, 0.8333, 0.3658], ["C", 0.0, 0.3333, 0.3658], ["H", 0.1667, 0.6667, 0.3424], ["H", 0.3333, 0.0, 0.3424], ["H", 0.1667, 0.1667, 0.3424], ["H", 0.3333, 0.5, 0.3424], ["H", 0.5, 0.8333, 0.3424], ["H", 0.5, 0.3333, 0.3424], ["H", 0.6667, 0.6667, 0.3424], ["H", 0.8333, 0.0, 0.3424], ["H", 0.6667, 0.1667, 0.3424], ["H", 0.8333, 0.5, 0.3424], ["H", 0.0, 0.8333, 0.3424], ["H", 0.0, 0.3333, 0.3424], ["Si", 0.9994, 0.4998, 0.0013], ["Si", 0.1637, 0.8341, 0.9977], ["Si", 0.0016, 0.0003, 0.9995], ["Si", 0.1665, 0.3296, 0.0008], ["Si", 0.3309, 0.6644, 0.0019], ["Si", 0.3347, 0.1643, 0.9996], ["Si", 0.5002, 0.4984, 0.0029], ["Si", 0.6668, 0.8336, 0.0025], ["Si", 0.4974, 0.9984, 0.9983], ["Si", 0.6699, 0.3342, 0.9998], ["Si", 0.8319, 0.6686, 0.9992], ["Si", 0.8347, 0.1659, 0.9983], ["C", 0.1663, 0.6683, 0.0133], ["C", 0.3319, 0.9979, 0.0129], ["C", 0.1692, 0.1659, 0.0136], ["C", 0.3327, 0.4982, 0.0146], ["C", 0.4975, 0.8329, 0.014], ["C", 0.5013, 0.3319, 0.0136], ["C", 0.6654, 0.6656, 0.0148], ["C", 0.8345, 0.0009, 0.0137], ["C", 0.6667, 0.1654, 0.0123], ["C", 0.8333, 0.5009, 0.0135], ["C", 0.9997, 0.833, 0.0134], ["C", 0.9999, 0.332, 0.0138], ["Si", 0.1666, 0.6677, 0.055], ["Si", 0.3326, 0.9992, 0.0545], ["Si", 0.1671, 0.1661, 0.055], ["Si", 0.333, 0.4995, 0.0558], ["Si", 0.4991, 0.8336, 0.0553], ["Si", 0.5002, 0.3326, 0.0553], ["Si", 0.6669, 0.6666, 0.0557], ["Si", 0.8339, 0.0006, 0.055], ["Si", 0.6667, 0.1663, 0.0544], ["Si", 0.8333, 0.5002, 0.055], ["Si", 0.0002, 0.8333, 0.0546], ["Si", 0.9994, 0.3323, 0.0551], ["C", 0.1667, 0.5, 0.0688], ["C", 0.3333, 0.8333, 0.0688], ["C", 0.1667, 1.0, 0.0688], ["C", 0.3333, 0.3333, 0.0688], ["C", 0.5, 0.6667, 0.0688], ["C", 0.5, 0.1667, 0.0688], ["C", 0.6667, 0.5, 0.0688], ["C", 0.8333, 0.8333, 0.0688], ["C", 0.6667, 1.0, 0.0688], ["C", 0.8333, 0.3333, 0.0688], ["C", 0.0, 0.6667, 0.0688], ["C", 0.0, 0.1667, 0.0688], ["Si", 0.1667, 0.5, 0.1103], ["Si", 0.3333, 0.8333, 0.1103], ["Si", 0.1667, 1.0, 0.1103], ["Si", 0.3333, 0.3333, 0.1103], ["Si", 0.5, 0.6667, 0.1103], ["Si", 0.5, 0.1667, 0.1103], ["Si", 0.6667, 0.5, 0.1103], ["Si", 0.8333, 0.8333, 0.1103], ["Si", 0.6667, 1.0, 0.1103], ["Si", 0.8333, 0.3333, 0.1103], ["Si", 0.0, 0.6667, 0.1103], ["Si", 0.0, 0.1667, 0.1103], ["C", 0.1667, 0.6667, 0.1241], ["C", 0.3333, 0.0, 0.1241], ["C", 0.1667, 0.1667, 0.1241], ["C", 0.3333, 0.5, 0.1241], ["C", 0.5, 0.8333, 0.1241], ["C", 0.5, 0.3333, 0.1241], ["C", 0.6667, 0.6667, 0.1241], ["C", 0.8333, 0.0, 0.1241], ["C", 0.6667, 0.1667, 0.1241], ["C", 0.8333, 0.5, 0.1241], ["C", 0.0, 0.8333, 0.1241], ["C", 0.0, 0.3333, 0.1241], ["Si", 0.1667, 0.6667, 0.1654], ["Si", 0.3333, 0.0, 0.1654], ["Si", 0.1667, 0.1667, 0.1654], ["Si", 0.3333, 0.5, 0.1654], ["Si", 0.5, 0.8333, 0.1654], ["Si", 0.5, 0.3333, 0.1654], ["Si", 0.6667, 0.6667, 0.1654], ["Si", 0.8333, 0.0, 0.1654], ["Si", 0.6667, 0.1667, 0.1654], ["Si", 0.8333, 0.5, 0.1654], ["Si", 0.0, 0.8333, 0.1654], ["Si", 0.0, 0.3333, 0.1654], ["C", 1.0, 0.5, 0.1791], ["C", 0.1667, 0.8333, 0.1791], ["C", 0.0, 0.0, 0.1791], ["C", 0.1667, 0.3333, 0.1791], ["C", 0.3333, 0.6667, 0.1791], ["C", 0.3333, 0.1667, 0.1791], ["C", 0.5, 0.5, 0.1791], ["C", 0.6667, 0.8333, 0.1791], ["C", 0.5, 1.0, 0.1791], ["C", 0.6667, 0.3333, 0.1791], ["C", 0.8333, 0.6667, 0.1791], ["C", 0.8333, 0.1667, 0.1791], ["Si", 1.0, 0.5, 0.2206], ["Si", 0.1667, 0.8333, 0.2206], ["Si", 0.0, 0.0, 0.2206], ["Si", 0.1667, 0.3333, 0.2206], ["Si", 0.3333, 0.6667, 0.2206], ["Si", 0.3333, 0.1667, 0.2206], ["Si", 0.5, 0.5, 0.2206], ["Si", 0.6667, 0.8333, 0.2206], ["Si", 0.5, 1.0, 0.2206], ["Si", 0.6667, 0.3333, 0.2206], ["Si", 0.8333, 0.6667, 0.2206], ["Si", 0.8333, 0.1667, 0.2206], ["C", 0.1667, 0.6667, 0.2344], ["C", 0.3333, 0.0, 0.2344], ["C", 0.1667, 0.1667, 0.2344], ["C", 0.3333, 0.5, 0.2344], ["C", 0.5, 0.8333, 0.2344], ["C", 0.5, 0.3333, 0.2344], ["C", 0.6667, 0.6667, 0.2344], ["C", 0.8333, 0.0, 0.2344], ["C", 0.6667, 0.1667, 0.2344], ["C", 0.8333, 0.5, 0.2344], ["C", 0.0, 0.8333, 0.2344], ["C", 0.0, 0.3333, 0.2344], ["H", 0.1667, 0.6667, 0.2578], ["H", 0.3333, 0.0, 0.2578], ["H", 0.1667, 0.1667, 0.2578], ["H", 0.3333, 0.5, 0.2578], ["H", 0.5, 0.8333, 0.2578], ["H", 0.5, 0.3333, 0.2578], ["H", 0.6667, 0.6667, 0.2578], ["H", 0.8333, 0.0, 0.2578], ["H", 0.6667, 0.1667, 0.2578], ["H", 0.8333, 0.5, 0.2578], ["H", 0.0, 0.8333, 0.2578], ["H", 0.0, 0.3333, 0.2578], ["Lu", 0.3864, 0.5806, 0.7405], ["O", 0.0508, 0.1695, 0.8702], ["O", 0.6707, 0.344, 0.9631], ["O", 0.4871, 0.4989, 0.6346], ["Ga", 0.6422, 0.785, 0.781], ["Ga", 0.1664, 0.4036, 0.7859], ["O", 0.6882, 0.8996, 0.8634], ["O", 0.4914, 0.9918, 0.9624], ["Lu", 0.4217, 0.152, 0.8242], ["O", 0.1641, 0.3375, 0.636], ["O", 0.927, 0.9122, 0.8141], ["O", 0.7658, 0.2697, 0.74], ["O", 0.5366, 0.9857, 0.73], ["O", 0.1785, 0.4563, 0.8259], ["Ga", 0.3543, 0.8447, 0.868], ["O", 0.0582, 0.3901, 0.9166], ["O", 0.9244, 0.5979, 0.7432], ["O", 0.7224, 0.397, 0.7978], ["O", 0.0118, 0.0133, 0.635], ["Ga", 0.5063, 0.6604, 0.9508], ["O", 0.0071, 0.5012, 0.9654], ["O", 0.1617, 0.8414, 0.9616], ["O", 0.7325, 0.9489, 0.6922], ["O", 0.5186, 0.1204, 0.7831], ["O", 0.759, 0.1823, 0.9067], ["O", 0.6384, 0.662, 0.8096], ["O", 0.0359, 0.2215, 0.7991], ["Ga", 0.1855, 0.0153, 0.6583], ["O", 0.6471, 0.1501, 0.6869], ["Ga", 0.5363, 0.3931, 0.8729], ["Lu", 0.9123, 0.936, 0.7082], ["O", 0.625, 0.2943, 0.8561], ["O", 0.3705, 0.6896, 0.6995], ["O", 0.3281, 0.6433, 0.9646], ["Lu", 0.0165, 0.1614, 0.9282], ["O", 0.1853, 0.7833, 0.888], ["O", 0.8565, 0.1626, 0.6354], ["Ga", 0.5078, 0.3395, 0.9471], ["O", 0.4856, 0.3185, 0.909], ["O", 0.8626, 0.2751, 0.843], ["O", 0.4358, 0.1963, 0.7329], ["O", 0.8216, 0.6746, 0.9643], ["O", 0.3998, 0.3332, 0.8431], ["Lu", 0.7984, 0.3017, 0.6588], ["Ga", 0.762, 0.5656, 0.7142], ["Ga", 0.973, 0.6622, 0.6652], ["O", 0.072, 0.9651, 0.7449], ["O", 0.3439, 0.6801, 0.636], ["Ga", 0.48, 0.1002, 0.7053], ["O", 0.2546, 0.8612, 0.7428], ["O", 0.6499, 0.4745, 0.7488], ["O", 0.1556, 0.0436, 0.9138], ["O", 0.7056, 0.9798, 0.7868], ["O", 0.4592, 0.9879, 0.8409], ["O", 0.4641, 0.7598, 0.7687], ["Ga", 0.0206, 0.175, 0.6575], ["O", 0.0112, 0.0099, 0.9644], ["Lu", 0.9402, 0.8312, 0.932], ["Lu", 0.1909, 0.5212, 0.6635], ["Ga", 0.1584, 0.4883, 0.9479], ["O", 0.6704, 0.8217, 0.6346], ["Lu", 0.9676, 0.4313, 0.7228], ["O", 0.0379, 0.7539, 0.7911], ["O", 0.8251, 0.6494, 0.6372], ["Lu", 0.4085, 0.5255, 0.8279], ["O", 0.8816, 0.5975, 0.8435], ["O", 0.4754, 0.9662, 0.8997], ["O", 0.6099, 0.547, 0.6918], ["O", 0.9044, 0.1127, 0.7344], ["O", 0.3568, 0.172, 0.9633], ["Ga", 0.7973, 0.402, 0.8344], ["Ga", 0.6389, 0.5148, 0.6545], ["O", 0.5159, 0.9965, 0.6365], ["Lu", 0.7958, 0.6137, 0.7837], ["Ga", 0.0357, 0.2739, 0.8396], ["Ga", 0.9926, 0.6778, 0.8776], ["O", 0.8393, 0.9556, 0.9198], ["O", 0.3851, 0.6908, 0.8568], ["Ga", 0.061, 0.7823, 0.7511], ["O", 0.8377, 0.1662, 0.9623], ["O", 0.8878, 0.5774, 0.9091], ["Ga", 0.6304, 0.2954, 0.7608], ["O", 0.8321, 0.4734, 0.6879], ["O", 0.7789, 0.7879, 0.7553], ["Lu", 0.7875, 0.7822, 0.8478], ["O", 0.497, 0.4946, 0.9651], ["O", 0.002, 0.5072, 0.637], ["O", 0.9186, 0.7485, 0.6953], ["O", 0.5104, 0.7399, 0.9172], ["Ga", 0.2763, 0.057, 0.7518], ["O", 0.3274, 0.1596, 0.6368], ["O", 0.2069, 0.0036, 0.8455], ["Lu", 0.3175, 0.9832, 0.9301], ["Ga", 0.5398, 0.7312, 0.8795], ["Lu", 0.5482, 0.8564, 0.6635], ["Ga", 0.5382, 0.9681, 0.7702], ["Lu", 0.6679, 0.0981, 0.8652], ["O", 0.1336, 0.829, 0.6395], ["Ga", 0.2734, 0.7959, 0.7056], ["O", 0.3102, 0.9678, 0.6868], ["O", 0.6588, 0.357, 0.6357], ["O", 0.1695, 0.333, 0.9647], ["Lu", 0.8514, 0.3831, 0.9288], ["Lu", 0.6579, 0.9861, 0.9319], ["O", 0.0001, 0.3207, 0.6835], ["Ga", 0.1039, 0.923, 0.8116], ["O", 0.9515, 0.834, 0.8797], ["O", 0.2488, 0.0775, 0.7904], ["O", 0.652, 0.8251, 0.9669], ["O", 0.5898, 0.591, 0.8688], ["Ga", 0.1048, 0.0307, 0.8747], ["O", 0.1577, 0.4793, 0.7493], ["O", 0.362, 0.4651, 0.7813], ["Ga", 0.7356, 0.0916, 0.7177], ["O", 0.1091, 0.6397, 0.6902], ["O", 0.1006, 0.0932, 0.6843], ["Lu", 0.9263, 0.0342, 0.7746]]}, "definitions": "The barrier for holes is the channel's valence edge less the insulator's, and that for electrons is the insulator's conduction edge less the channel's. By our own rule, the glass's valence edge passes over one filled level for every 20 anions, which in oxides usually puts it 0.2 to 0.7 eV under the highest, and with nitrogen can put it further. Its conduction edge passes over up to as many empty levels that are spread over fewer than ten atoms.", "run_times": ["r²SCAN and HSE06 on the channel's crystal (8 atoms): 8 s on 16 vCPUs (Intel Xeon).", "melt, quench and vibrations of the glass with PET-MAD, 6 runs (115 atoms): 1,586 to 1,708 s each on 4 vCPUs (AMD EPYC, Intel Xeon).", "r²SCAN relaxation of the glass in the DFT code, 6 runs (115 atoms): 341 to 1,049 s each on 16 vCPUs (Intel Xeon).", "levels of the glass in the DFT code, once with HSE06 and twice with dielectric-dependent PBE0, 6 runs (115 atoms): 651 to 1,281 s each on 16 vCPUs (Intel Xeon).", "melt and quench of the insulator on the channel with PET-MAD, 10 runs (285 atoms): 728 to 1,676 s each on 16 vCPUs (AMD EPYC, Intel Xeon).", "r²SCAN relaxation of the stack in the DFT code, 10 runs (381 atoms): 230 to 863 s each on 16 vCPUs (Intel Xeon)."]}